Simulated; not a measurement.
{"formula": "AgCuF5", "space_group": "Cmcm", "property": "magnetic ground state among collinear orders", "method": {"name": "r²SCAN+rVV10", "program": "dft", "known_error": "On oxides and halides that come out as metals without a U in our tests, it told rightly whether a magnet has a net moment or is an antiferromagnet in 25 of 44, and gave moments to 32 of 38 that have no magnetic order. Its competing phases and elements may have used one too. Put on one zero, their energies agreed within 0.13 meV per atom in nine of ten, but about one magnetic run in fifty ended in another state."}, "notes": ["The moments are spins alone, and a site's is that within a sphere whose radius is about 0.4 of its atom's shortest bond.", "A label such as F1 counts that element's sites, in the structure's order.", "Without a U, r²SCAN+rVV10 can turn an insulating oxide or halide with moments into a metal.", "r²SCAN+rVV10 can give a metal moments that are too large, or that the real one lacks, and can choose the wrong order."], "caution": "Some of these results are doubtful; see the notes after them.", "values": {"magnetic_order": "ferrimagnetic", "kind_of_order_is_decided_in_this_method": true, "net_moment_μB_per_formula_unit": 1.0, "magnetisation_T": 0.12, "site_moments_μB": {"Ag": -0.44, "Cu": 1.13, "F1": 0.2, "F2": 0.03}, "spin_polarisation_at_fermi_level_percent": -100, "whole_band_gap_of_the_insulating_spin_eV": 1.6, "list_of_orders": [{"order": "the ground state's order (spins opposed in none of the Cu–Cu pairs at 3.55 Å, all of the Ag–Cu pairs at 3.59 Å, all at 4.12 Å and none of the Ag–Ag pairs at 5.11 Å)", "energy_meV_per_magnetic_atom": 0}, {"order": "spins opposed in none of the Cu–Cu pairs at 3.55 Å, all of the Ag–Cu pairs at 3.59 Å, none at 4.12 Å and all of the Ag–Ag pairs at 5.11 Å", "energy_meV_per_magnetic_atom": 0.4}, {"order": "spins opposed in all of the Cu–Cu pairs at 3.55 Å, half of the Ag–Cu pairs at 3.59 Å, half at 4.12 Å and all of the Ag–Ag pairs at 5.11 Å", "energy_meV_per_magnetic_atom": 46}]}, "structure": {"cell": {"a": 5.617, "b": 10.146, "c": 7.109}, "sites": [["Ag", "4c", 0, 0.366, 0.25], ["Cu", "4a", 0, 0, 0], ["F", "4c", 0, 0.07, 0.25], ["F", "16h", 0.2389, 0.1245, 0.5523]], "relaxed_in": "r²SCAN+rVV10", "starting_structure": "a calculated one from the Alexandria database"}, "ground_state": {"method": "r²SCAN+rVV10", "program": "dft", "energy_above_hull_meV_per_atom": 55}, "notes_on_the_results": {"notes": ["By their coarse meshes of k-points, the list's energies can be several meV off.", "The polarisation is averaged over about 0.1 eV, and is negative since it favours the minority spin.", "Another structure of this formula, one built by analogy with a form of CuAuF₅, in space group P-1, lies 53 meV per atom below the crystal.", "This is the lowest state found from 13 collinear starts. The list's distances and energies, per Cu, are from rougher runs with fewer k-points, on the structure relaxed from parallel spins. Some spins of a parallel start turned over by themselves, so there is no relaxed parallel state to compare with. The list leaves out further states, from +48 up.", "It is a half-metal, with its gap in the majority spin."]}}